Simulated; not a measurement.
{"formula": "Ca2ZnF6", "space_group": "P2_1/c", "property": "Seebeck coefficient against doping and temperature", "of": {"carriers": "electrons"}, "method": {"name": "Boltzmann equation at a constant relaxation time, on r²SCAN's bands with spin–orbit coupling", "program": "The DFT code and BoltzTraP2 26.3.1", "known_error": "In our only tests with gaps over 1 eV in r²SCAN, on three oxides and TiCoSb, whose gaps reach 2.2 eV, it fell short of all 14 measured coefficients, typically by a third."}, "notes": ["BoltzTraP2 interpolated the bands from 115 k-points that symmetry leaves distinct, and misses further points near the edges by about 1 meV.", "Each mass is that of one parabolic band with as many electrons and the same conductivity or Seebeck coefficient.", "The values without an axis are for grains of all orientations side by side. In so low a symmetry the axes are the conductivity's principal ones, which are found anew at each doping and temperature.", "While one sign of carrier conducts, the coefficient depends on how the relaxation time changes with energy, and not on its length. The second set of values has scattering in proportion to the density of states, which in doped crystals missed measurements by more, nearly always falling short, and sometimes had the wrong sign.", "The highest power factor is sought among the dopings of 10¹⁷ to 10²¹ per cm³ that give the coefficient the carriers' own sign, and leave the Fermi level within 0.5 eV of the gap.", "Doping only moves the Fermi level in the static crystal's bands, which is crude at 10²¹ per cm³. Phonon drag and polarons are left out, and whether the crystal can be so doped or so heated isn't calculated.", "The remaining notes are on the crystal's structure and ground state.", "The gap of a halide in r²SCAN is typically 25 to 35% too narrow, by our tests."], "caution": "Some of these results are doubtful; see the notes after them.", "values": {"net_doping_per_cm3": [1e+18, 1e+19, 1e+20, 1e+21], "seebeck_coefficient_microvolt_per_K": {"300 K": [-424, -232, -79, null], "600 K": [-514, -318, -139, null], "900 K": [-567, -370, -183, null]}, "seebeck_coefficient_with_scattering_by_density_of_states_microvolt_per_K": {"300 K": [-375, -188, -54, null], "600 K": [-467, -272, -102, null], "900 K": [-519, -322, -140, null]}, "seebeck_coefficient_by_axis_microvolt_per_K": {"best conducting": {"300 K": [-424, -232, -79, null], "600 K": [-515, -318, -139, null], "900 K": [-569, -372, -185, null]}, "second": {"300 K": [-424, -232, -79, null], "600 K": [-514, -318, -139, null], "900 K": [-568, -370, -183, null]}, "third": {"300 K": [-425, -232, -79, null], "600 K": [-514, -318, -138, null], "900 K": [-566, -369, -181, null]}}, "conductivity_over_relaxation_time_1e18_per_ohm_m_s": {"300 K": [0.048, 0.47, 4.7, null], "600 K": [0.047, 0.47, 4.6, null], "900 K": [0.046, 0.46, 4.5, null]}, "conductivity_over_relaxation_time_by_axis_1e18_per_ohm_m_s": {"best conducting": {"300 K": [0.049, 0.49, 4.8, null], "600 K": [0.049, 0.48, 4.8, null], "900 K": [0.048, 0.48, 4.7, null]}, "second": {"300 K": [0.047, 0.47, 4.6, null], "600 K": [0.046, 0.46, 4.6, null], "900 K": [0.046, 0.45, 4.5, null]}, "third": {"300 K": [0.046, 0.46, 4.5, null], "600 K": [0.045, 0.45, 4.4, null], "900 K": [0.044, 0.44, 4.3, null]}}, "fermi_level_above_the_conduction_band_bottom_eV": {"300 K": [-0.06, 0.0, 0.13, null], "600 K": [-0.18, -0.06, 0.11, null], "900 K": [-0.32, -0.13, 0.08, null]}, "conductivity_mass_in_electron_masses": {"300 K": [0.59, 0.59, 0.61, null], "600 K": [0.6, 0.6, 0.61, null], "900 K": [0.62, 0.62, 0.63, null]}, "seebeck_mass_in_electron_masses": {"300 K": [0.58, 0.59, 0.59, null], "600 K": [0.59, 0.59, 0.59, null], "900 K": [0.59, 0.59, 0.6, null]}, "highest_power_factor_over_relaxation_time_1e10_W_per_m_K2_s": {"300 K": 3.2, "600 K": 8.9, "900 K": 16}, "doping_at_that_power_factor_per_cm3": {"300 K": 4e+19, "600 K": 1e+20, "900 K": 2e+20}, "seebeck_coefficient_at_that_power_factor_microvolt_per_K": {"300 K": -128, "600 K": -136, "900 K": -130}, "gap_of_these_bands_eV": 6.25}, "structure": {"cell": {"a": 5.456, "b": 5.793, "c": 8.961, "beta": 119.14}, "sites": [["Ca", "4e", 0.3095, 0.0907, 0.767], ["Zn", "2a", 0, 0, 0], ["F", "4e", 0.0593, 0.083, 0.2282], ["F", "4e", 0.2621, 0.7176, 0.0989], ["F", "4e", 0.355, 0.1728, 0.0538]], "relaxed_in": "r²SCAN", "starting_structure": "a calculated one from the Alexandria database"}, "ground_state": {"method": "r²SCAN", "program": "dft", "energy_above_hull_meV_per_atom": 76, "magnetic_order": "none"}, "notes_on_the_results": {"notes": ["The bands have a gap of 6.25 eV, against a gap of 6.25 eV without spin–orbit coupling.", "Within 0.3 eV of their bottom, the conduction bands have minima at Γ (one valley).", "A null Seebeck coefficient at one doping is where the Fermi level would lie over 0.5 eV beyond the gap, which wasn't calculated."]}, "run_times": {"this_property": ["r²SCAN+SOC single point with band energies, 3 runs (18 atoms, 36 k-points): from 16 s (bands at 18 k-points) to 59 s (bands at 82 k-points) on 16 vCPUs (Intel Xeon), summing to 2.0 min.", "BoltzTraP2, band interpolation and Boltzmann transport (18 atoms, 10 bands, 115 irreducible k-points): 6 s on 4 vCPUs (AMD EPYC).", "BoltzTraP2, band interpolation and search for valleys (18 atoms, 10 bands, 115 irreducible k-points): 4 s on 4 vCPUs (AMD EPYC).", "Together these used 33 vCPU-minutes."]}}